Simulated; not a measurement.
{"series": "V in Si", "what_changes": "the dopant's concentration, and with it the shape of its ordered array", "about": "These values are gathered from the members' own records, and the series may have further members that aren't given here. A pair of members is compared in the methods that have both. The methods disagree on it if two put it in opposite orders, each by more than any stated margin, and it's otherwise too close to tell if one is within that margin. Signs are counted likewise. A percentage is null where the mean size is within the margin. Agreement between methods doesn't show that they're right.", "quantities": [{"quantity": "the lattice's mean linear strain over the dopants' density, in Å³", "methods_and_checks": ["r²SCAN in VASP 6.6.1 (our patched build): the stress of an ordered supercell, relaxed at the undoped lattice, over the host's stiffness. Against measured lattices, for 17 dopants in Si, Ge, diamond, GaAs, GaSb and two oxides, the median error in the strain over the dopants' density was 0.25 Å³, or 9%, with every sign right, which passed our check. In those oxides, Nb's in SrTiO₃ was 1% too large, and Sn's in In₂O₃ 37% too small. It has no layered host."], "members": [{"member": "0.781% of the Si sites (3.9×10²⁰ cm⁻³)", "note": "In r²SCAN, TASK and LAK it has a moment. In r²SCAN, TASK and LAK its carriers are neither clearly free nor clearly bound. In TASK and LAK a band edge isn't well defined.", "r²SCAN": 2.11}, {"member": "1.56% of the Si sites (7.7×10²⁰ cm⁻³)", "note": "In HSE06, r²SCAN, TASK and LAK it has a moment. In HSE06, r²SCAN and TASK its carriers are neither clearly free nor clearly bound. In HSE06, r²SCAN, TASK and LAK a band edge isn't well defined.", "r²SCAN": 2.16}, {"member": "3.12% of the Si sites (1.5×10²¹ cm⁻³)", "note": "In HSE06, r²SCAN, TASK and LAK it has a moment. In HSE06, r²SCAN, TASK and LAK its carriers are neither clearly free nor clearly bound. In HSE06, r²SCAN, TASK and LAK a band edge isn't well defined.", "r²SCAN": 2.22}]}]}